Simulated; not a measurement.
{"material": "amorphous Hf₀.₉Dy₀.₁O₁.₉₅ on 4H-SiC", "family": "amorphous insulators on GaN and silicon carbide", "design": {"channel": "4H-SiC", "host": "Hf", "guest": "Dy", "share": 0.1, "nitrogen": 0}, "what": "one periodic stack of amorphous Hf₀.₉Dy₀.₁O₁.₉₅ and 4H-SiC(0001), with two interfaces", "formula": "Dy4Hf31C120H24O80Si120", "method": "Quenched from the melt with the learned potential PET-MAD, and partly relaxed in r²SCAN (our DFT code) with the channel's inner planes held. The barriers use this stack's line-up, HSE06 edges for the channel, and dielectric-dependent PBE0 edges for the vibrating glass. The channel is two mirrored halves, whose backs are capped with hydrogen and face each other across a gap.", "check_against_measurements": {"summary": "Barriers for holes were compared with 18 photoemission values from three groups, mostly of simple oxides on GaN. A change of insulator within one group's values was 0.63 eV off, against 1.03 eV for predicting no change, but among the metal oxides alone it was hardly better than predicting no change. Barriers for electrons failed the same check (1.6 eV off, no better than no change), and oxynitrides, the interface's own dipole and the other properties are unchecked.", "properties": {"barrier for holes": {"bar": "missed, with an error in a change of 0.63 eV, where 0.5 was allowed and predicting no change gives 1.03", "least_change_taken_as_resolved": "0.65 eV"}}, "failed": {"barrier for electrons": "an error in a change of 1.63 eV, against a bar of 0.50 and 1.60 for predicting no change"}}, "known_limit": "Against 12 measured cases on GaN and SiC, ten of this method's conduction edges were within about 0.8 eV, as often high as low. MgO's was about 3 eV too low, and that of an oxide of Al and Ti 1.5 eV too high. So a change in the barrier for electrons between insulators was no better than predicting none. Where our DFT code holds a lanthanide's 4f shell in the core, it uses pslibrary's PAW files with an added f projector. That projector was set by agreement with VASP, so a repeat in VASP isn't wholly independent.", "caveats": ["The learned potential treated Dy as Y. DFT has Dy with its 4f shell in the core, so the edges leave out any 4f levels.", "By our own rule, a cell is partly crystallised if its cations' strongest Bragg peak is over half a perfect crystal's. Glassy ones have 0.15 to 0.4 of it, and some lie between.", "The hybrid's gaps of these glasses can miss those of real films by about 2 eV either way. Silica's is 9.9 eV against a measured 8.9 (Afanas'ev and Stesmans, 2000), and MgO's barriers on GaN are 2.3 eV for holes and 0.1 for electrons, against a measured 1.2 and 2.8 (Supardan and colleagues, 2019)."], "against_photoemission": "This very pair wasn't compared. In the check's HfO₂ on 4H-SiC, the insulator's conduction edge over the channel's valence edge is 0.23 eV above one group's measured value, and the barrier for holes is 0.57 eV above one group's measured value. This design may miss by another amount.", "quench_ps": 13.8, "partly_crystallised": false, "strongest_bragg_peak_of_the_cations": 0.343, "barriers_ev": {"electrons": 0.886, "holes": 1.993}, "r2scan_gap_at_one_k_point_ev": 2.948, "largest_force_left_ev_angstrom": 0.081, "structure_from_learned_potential": {"lattice_angstrom": [[9.228, 5.328, 0.0], [-9.228, 5.328, 0.0], [0.0, 0.0, 45.4]], "sites_fractional": [["Si", 0.9992, 0.4993, 0.6057], ["Si", 0.1671, 0.8316, 0.603], ["Si", 0.0013, 0.001, 0.6026], ["Si", 0.1736, 0.3378, 0.6062], ["Si", 0.3397, 0.6659, 0.6047], ["Si", 0.3383, 0.17, 0.6018], ["Si", 0.5022, 0.4953, 0.6031], ["Si", 0.6691, 0.8369, 0.6027], ["Si", 0.4979, 0.0014, 0.6021], ["Si", 0.668, 0.3322, 0.6027], ["Si", 0.8343, 0.6705, 0.6051], ["Si", 0.8325, 0.1688, 0.6054], ["C", 0.1691, 0.6645, 0.5915], ["C", 0.332, 1.0, 0.5889], ["C", 0.1693, 0.1695, 0.5904], ["C", 0.3366, 0.4999, 0.5897], ["C", 0.5012, 0.8347, 0.5898], ["C", 0.5036, 0.3326, 0.5884], ["C", 0.6671, 0.6678, 0.5904], ["C", 0.8354, 0.0039, 0.59], ["C", 0.6681, 0.1664, 0.5892], ["C", 0.8346, 0.5027, 0.5908], ["C", 0.0007, 0.8331, 0.5895], ["C", 0.0022, 0.3334, 0.5919], ["Si", 0.1669, 0.6656, 0.5489], ["Si", 0.3328, 0.9999, 0.5477], ["Si", 0.167, 0.1677, 0.5484], ["Si", 0.3335, 0.4999, 0.5484], ["Si", 0.4999, 0.8331, 0.5481], ["Si", 0.5006, 0.3332, 0.5475], ["Si", 0.6667, 0.6668, 0.5484], ["Si", 0.8336, 0.0012, 0.5482], ["Si", 0.6673, 0.1667, 0.548], ["Si", 0.8338, 0.5009, 0.5487], ["Si", 0.9998, 0.8329, 0.5481], ["Si", 0.0005, 0.3332, 0.5493], ["C", 0.1667, 0.5, 0.5344], ["C", 0.3333, 0.8333, 0.5344], ["C", 0.1667, 1.0, 0.5344], ["C", 0.3333, 0.3333, 0.5344], ["C", 0.5, 0.6667, 0.5344], ["C", 0.5, 0.1667, 0.5344], ["C", 0.6667, 0.5, 0.5344], ["C", 0.8333, 0.8333, 0.5344], ["C", 0.6667, 1.0, 0.5344], ["C", 0.8333, 0.3333, 0.5344], ["C", 0.0, 0.6667, 0.5344], ["C", 0.0, 0.1667, 0.5344], ["Si", 0.1667, 0.5, 0.4927], ["Si", 0.3333, 0.8333, 0.4927], ["Si", 0.1667, 1.0, 0.4927], ["Si", 0.3333, 0.3333, 0.4927], ["Si", 0.5, 0.6667, 0.4927], ["Si", 0.5, 0.1667, 0.4927], ["Si", 0.6667, 0.5, 0.4927], ["Si", 0.8333, 0.8333, 0.4927], ["Si", 0.6667, 1.0, 0.4927], ["Si", 0.8333, 0.3333, 0.4927], ["Si", 0.0, 0.6667, 0.4927], ["Si", 0.0, 0.1667, 0.4927], ["C", 0.1667, 0.6667, 0.4788], ["C", 0.3333, 0.0, 0.4788], ["C", 0.1667, 0.1667, 0.4788], ["C", 0.3333, 0.5, 0.4788], ["C", 0.5, 0.8333, 0.4788], ["C", 0.5, 0.3333, 0.4788], ["C", 0.6667, 0.6667, 0.4788], ["C", 0.8333, 0.0, 0.4788], ["C", 0.6667, 0.1667, 0.4788], ["C", 0.8333, 0.5, 0.4788], ["C", 0.0, 0.8333, 0.4788], ["C", 0.0, 0.3333, 0.4788], ["Si", 0.1667, 0.6667, 0.4372], ["Si", 0.3333, 0.0, 0.4372], ["Si", 0.1667, 0.1667, 0.4372], ["Si", 0.3333, 0.5, 0.4372], ["Si", 0.5, 0.8333, 0.4372], ["Si", 0.5, 0.3333, 0.4372], ["Si", 0.6667, 0.6667, 0.4372], ["Si", 0.8333, 0.0, 0.4372], ["Si", 0.6667, 0.1667, 0.4372], ["Si", 0.8333, 0.5, 0.4372], ["Si", 0.0, 0.8333, 0.4372], ["Si", 0.0, 0.3333, 0.4372], ["C", 1.0, 0.5, 0.4235], ["C", 0.1667, 0.8333, 0.4235], ["C", 0.0, 0.0, 0.4235], ["C", 0.1667, 0.3333, 0.4235], ["C", 0.3333, 0.6667, 0.4235], ["C", 0.3333, 0.1667, 0.4235], ["C", 0.5, 0.5, 0.4235], ["C", 0.6667, 0.8333, 0.4235], ["C", 0.5, 1.0, 0.4235], ["C", 0.6667, 0.3333, 0.4235], ["C", 0.8333, 0.6667, 0.4235], ["C", 0.8333, 0.1667, 0.4235], ["Si", 1.0, 0.5, 0.3818], ["Si", 0.1667, 0.8333, 0.3818], ["Si", 0.0, 0.0, 0.3818], ["Si", 0.1667, 0.3333, 0.3818], ["Si", 0.3333, 0.6667, 0.3818], ["Si", 0.3333, 0.1667, 0.3818], ["Si", 0.5, 0.5, 0.3818], ["Si", 0.6667, 0.8333, 0.3818], ["Si", 0.5, 1.0, 0.3818], ["Si", 0.6667, 0.3333, 0.3818], ["Si", 0.8333, 0.6667, 0.3818], ["Si", 0.8333, 0.1667, 0.3818], ["C", 0.1667, 0.6667, 0.3679], ["C", 0.3333, 0.0, 0.3679], ["C", 0.1667, 0.1667, 0.3679], ["C", 0.3333, 0.5, 0.3679], ["C", 0.5, 0.8333, 0.3679], ["C", 0.5, 0.3333, 0.3679], ["C", 0.6667, 0.6667, 0.3679], ["C", 0.8333, 0.0, 0.3679], ["C", 0.6667, 0.1667, 0.3679], ["C", 0.8333, 0.5, 0.3679], ["C", 0.0, 0.8333, 0.3679], ["C", 0.0, 0.3333, 0.3679], ["H", 0.1667, 0.6667, 0.3443], ["H", 0.3333, 0.0, 0.3443], ["H", 0.1667, 0.1667, 0.3443], ["H", 0.3333, 0.5, 0.3443], ["H", 0.5, 0.8333, 0.3443], ["H", 0.5, 0.3333, 0.3443], ["H", 0.6667, 0.6667, 0.3443], ["H", 0.8333, 0.0, 0.3443], ["H", 0.6667, 0.1667, 0.3443], ["H", 0.8333, 0.5, 0.3443], ["H", 0.0, 0.8333, 0.3443], ["H", 0.0, 0.3333, 0.3443], ["Si", 0.9972, 0.5001, 0.9999], ["Si", 0.1619, 0.8328, 0.0001], ["Si", 0.9976, 0.0008, 0.9988], ["Si", 0.1644, 0.3354, 0.9996], ["Si", 0.3307, 0.6668, 0.9997], ["Si", 0.3289, 0.1649, 0.0006], ["Si", 0.4969, 0.5023, 0.0012], ["Si", 0.663, 0.8346, 0.9989], ["Si", 0.4956, 0.9999, 0.0002], ["Si", 0.6631, 0.3326, 0.0011], ["Si", 0.8321, 0.6688, 0.0002], ["Si", 0.8295, 0.1663, 0.0001], ["C", 0.1641, 0.6664, 0.0134], ["C", 0.3299, 0.9991, 0.014], ["C", 0.1642, 0.1681, 0.0132], ["C", 0.3303, 0.5015, 0.0142], ["C", 0.4967, 0.8336, 0.0132], ["C", 0.4967, 0.3332, 0.0141], ["C", 0.6653, 0.6692, 0.0135], ["C", 0.8302, 0.9998, 0.0132], ["C", 0.6625, 0.1657, 0.0142], ["C", 0.831, 0.5002, 0.0136], ["C", 0.9979, 0.8346, 0.014], ["C", 0.9969, 0.3335, 0.0135], ["Si", 0.1663, 0.6665, 0.0553], ["Si", 0.3328, 0.9998, 0.0556], ["Si", 0.1661, 0.1669, 0.0551], ["Si", 0.3326, 0.5003, 0.0556], ["Si", 0.4996, 0.8333, 0.0552], ["Si", 0.4993, 0.3331, 0.0556], ["Si", 0.6668, 0.6677, 0.0553], ["Si", 0.8328, 0.9997, 0.055], ["Si", 0.6658, 0.1662, 0.0556], ["Si", 0.8332, 0.5001, 0.0554], ["Si", 0.9997, 0.8337, 0.0553], ["Si", 0.9995, 0.3333, 0.0553], ["C", 0.1667, 0.5, 0.0692], ["C", 0.3333, 0.8333, 0.0692], ["C", 0.1667, 1.0, 0.0692], ["C", 0.3333, 0.3333, 0.0692], ["C", 0.5, 0.6667, 0.0692], ["C", 0.5, 0.1667, 0.0692], ["C", 0.6667, 0.5, 0.0692], ["C", 0.8333, 0.8333, 0.0692], ["C", 0.6667, 1.0, 0.0692], ["C", 0.8333, 0.3333, 0.0692], ["C", 0.0, 0.6667, 0.0692], ["C", 0.0, 0.1667, 0.0692], ["Si", 0.1667, 0.5, 0.1109], ["Si", 0.3333, 0.8333, 0.1109], ["Si", 0.1667, 1.0, 0.1109], ["Si", 0.3333, 0.3333, 0.1109], ["Si", 0.5, 0.6667, 0.1109], ["Si", 0.5, 0.1667, 0.1109], ["Si", 0.6667, 0.5, 0.1109], ["Si", 0.8333, 0.8333, 0.1109], ["Si", 0.6667, 1.0, 0.1109], ["Si", 0.8333, 0.3333, 0.1109], ["Si", 0.0, 0.6667, 0.1109], ["Si", 0.0, 0.1667, 0.1109], ["C", 0.1667, 0.6667, 0.1248], ["C", 0.3333, 0.0, 0.1248], ["C", 0.1667, 0.1667, 0.1248], ["C", 0.3333, 0.5, 0.1248], ["C", 0.5, 0.8333, 0.1248], ["C", 0.5, 0.3333, 0.1248], ["C", 0.6667, 0.6667, 0.1248], ["C", 0.8333, 0.0, 0.1248], ["C", 0.6667, 0.1667, 0.1248], ["C", 0.8333, 0.5, 0.1248], ["C", 0.0, 0.8333, 0.1248], ["C", 0.0, 0.3333, 0.1248], ["Si", 0.1667, 0.6667, 0.1664], ["Si", 0.3333, 0.0, 0.1664], ["Si", 0.1667, 0.1667, 0.1664], ["Si", 0.3333, 0.5, 0.1664], ["Si", 0.5, 0.8333, 0.1664], ["Si", 0.5, 0.3333, 0.1664], ["Si", 0.6667, 0.6667, 0.1664], ["Si", 0.8333, 0.0, 0.1664], ["Si", 0.6667, 0.1667, 0.1664], ["Si", 0.8333, 0.5, 0.1664], ["Si", 0.0, 0.8333, 0.1664], ["Si", 0.0, 0.3333, 0.1664], ["C", 1.0, 0.5, 0.1801], ["C", 0.1667, 0.8333, 0.1801], ["C", 0.0, 0.0, 0.1801], ["C", 0.1667, 0.3333, 0.1801], ["C", 0.3333, 0.6667, 0.1801], ["C", 0.3333, 0.1667, 0.1801], ["C", 0.5, 0.5, 0.1801], ["C", 0.6667, 0.8333, 0.1801], ["C", 0.5, 1.0, 0.1801], ["C", 0.6667, 0.3333, 0.1801], ["C", 0.8333, 0.6667, 0.1801], ["C", 0.8333, 0.1667, 0.1801], ["Si", 1.0, 0.5, 0.2218], ["Si", 0.1667, 0.8333, 0.2218], ["Si", 0.0, 0.0, 0.2218], ["Si", 0.1667, 0.3333, 0.2218], ["Si", 0.3333, 0.6667, 0.2218], ["Si", 0.3333, 0.1667, 0.2218], ["Si", 0.5, 0.5, 0.2218], ["Si", 0.6667, 0.8333, 0.2218], ["Si", 0.5, 1.0, 0.2218], ["Si", 0.6667, 0.3333, 0.2218], ["Si", 0.8333, 0.6667, 0.2218], ["Si", 0.8333, 0.1667, 0.2218], ["C", 0.1667, 0.6667, 0.2357], ["C", 0.3333, 0.0, 0.2357], ["C", 0.1667, 0.1667, 0.2357], ["C", 0.3333, 0.5, 0.2357], ["C", 0.5, 0.8333, 0.2357], ["C", 0.5, 0.3333, 0.2357], ["C", 0.6667, 0.6667, 0.2357], ["C", 0.8333, 0.0, 0.2357], ["C", 0.6667, 0.1667, 0.2357], ["C", 0.8333, 0.5, 0.2357], ["C", 0.0, 0.8333, 0.2357], ["C", 0.0, 0.3333, 0.2357], ["H", 0.1667, 0.6667, 0.2593], ["H", 0.3333, 0.0, 0.2593], ["H", 0.1667, 0.1667, 0.2593], ["H", 0.3333, 0.5, 0.2593], ["H", 0.5, 0.8333, 0.2593], ["H", 0.5, 0.3333, 0.2593], ["H", 0.6667, 0.6667, 0.2593], ["H", 0.8333, 0.0, 0.2593], ["H", 0.6667, 0.1667, 0.2593], ["H", 0.8333, 0.5, 0.2593], ["H", 0.0, 0.8333, 0.2593], ["H", 0.0, 0.3333, 0.2593], ["O", 0.8126, 0.1693, 0.6423], ["O", 0.4421, 0.3686, 0.6981], ["O", 0.0435, 0.606, 0.8013], ["O", 0.364, 0.6623, 0.6405], ["O", 0.5434, 0.875, 0.85], ["O", 0.8822, 0.0075, 0.8871], ["Hf", 0.6321, 0.2782, 0.7712], ["Hf", 0.4898, 0.7753, 0.9286], ["O", 0.4909, 0.0018, 0.6381], ["Hf", 0.6224, 0.9818, 0.6655], ["O", 0.6483, 0.1596, 0.6893], ["O", 0.9936, 0.9977, 0.9635], ["Hf", 0.6728, 0.1684, 0.9366], ["O", 0.9657, 0.3743, 0.7058], ["O", 0.33, 0.6639, 0.9628], ["O", 0.1372, 0.0008, 0.7478], ["O", 0.8263, 0.2374, 0.8513], ["Hf", 0.8696, 0.5557, 0.9322], ["O", 0.2162, 0.9829, 0.8957], ["Hf", 0.8926, 0.6309, 0.8197], ["O", 0.5334, 0.6133, 0.7415], ["O", 0.7918, 0.9713, 0.8298], ["O", 0.8325, 0.0121, 0.755], ["Dy", 0.8834, 0.1533, 0.7935], ["O", 0.7764, 0.4171, 0.8032], ["Hf", 0.9621, 0.4084, 0.8776], ["O", 0.8805, 0.7121, 0.9061], ["O", 0.6513, 0.8316, 0.9626], ["O", 0.6831, 0.8597, 0.6393], ["O", 0.1659, 0.8379, 0.9641], ["Hf", 0.4236, 0.7123, 0.7324], ["O", 0.489, 0.4974, 0.9655], ["O", 0.2975, 0.7734, 0.8236], ["O", 0.2459, 0.6056, 0.7571], ["O", 0.3359, 0.5847, 0.9086], ["O", 0.4634, 0.6467, 0.7987], ["O", 0.4822, 0.1667, 0.9179], ["O", 0.6478, 0.4565, 0.7517], ["O", 0.3245, 0.326, 0.7675], ["O", 0.8159, 0.3367, 0.9125], ["Hf", 0.6662, 0.5899, 0.8831], ["Hf", 0.3733, 0.5138, 0.6655], ["O", 0.2869, 0.5288, 0.705], ["O", 0.6575, 0.3278, 0.9644], ["O", 0.0595, 0.0992, 0.8075], ["Hf", 0.3055, 0.9729, 0.9348], ["O", 0.5579, 0.3714, 0.8643], ["Dy", 0.1883, 0.7571, 0.872], ["O", 0.1654, 0.3527, 0.9638], ["O", 0.0924, 0.3513, 0.8994], ["O", 0.7873, 0.9853, 0.6954], ["O", 0.1999, 0.3565, 0.642], ["O", 0.98, 0.4857, 0.6415], ["Hf", 0.2065, 0.5687, 0.802], ["Hf", 0.2678, 0.2359, 0.8112], ["O", 0.6165, 0.1341, 0.8058], ["O", 0.8323, 0.6916, 0.6408], ["Hf", 0.668, 0.3082, 0.8387], ["Hf", 0.5296, 0.5134, 0.7802], ["O", 0.366, 0.3389, 0.9036], ["Hf", 0.7239, 0.0327, 0.8693], ["O", 0.4918, 0.0015, 0.9631], ["O", 0.5019, 0.87, 0.7001], ["O", 0.0593, 0.3598, 0.7773], ["O", 0.7816, 0.7334, 0.8517], ["O", 0.1511, 0.5322, 0.8554], ["O", 0.506, 0.3331, 0.8054], ["Dy", 0.997, 0.9718, 0.8503], ["O", 0.843, 0.5, 0.8574], ["Hf", 0.116, 0.3931, 0.7334], ["O", 0.5936, 0.6583, 0.6816], ["Hf", 0.1783, 0.9987, 0.6609], ["O", 0.3335, 0.1596, 0.964], ["O", 0.3473, 0.1719, 0.6386], ["O", 0.7219, 0.6571, 0.7998], ["O", 0.5349, 0.8917, 0.7567], ["O", 0.1697, 0.8386, 0.6391], ["O", 0.6624, 0.319, 0.6386], ["Hf", 0.2829, 0.4363, 0.8706], ["O", 0.0018, 0.5074, 0.9631], ["O", 0.5377, 0.1088, 0.8628], ["O", 0.3317, 0.0916, 0.6928], ["O", 0.1098, 0.2053, 0.7228], ["O", 0.7169, 0.4311, 0.6894], ["Hf", 0.1607, 0.4902, 0.9353], ["O", 0.0029, 0.9969, 0.6387], ["Hf", 0.4747, 0.3448, 0.9392], ["Hf", 0.6798, 0.0339, 0.7304], ["O", 0.0484, 0.798, 0.8436], ["O", 0.6626, 0.4707, 0.9187], ["O", 0.8142, 0.1672, 0.9644], ["O", 0.6446, 0.9955, 0.9124], ["O", 0.4522, 0.149, 0.7504], ["Hf", 0.3021, 0.1831, 0.7331], ["O", 0.2564, 0.4128, 0.8235], ["O", 0.627, 0.7245, 0.9084], ["O", 0.496, 0.5867, 0.8585], ["O", 0.7617, 0.2152, 0.7538], ["O", 0.2234, 0.2187, 0.8584], ["Hf", 0.6214, 0.7498, 0.8287], ["O", 0.0544, 0.5868, 0.9076], ["O", 0.8383, 0.67, 0.9642], ["O", 0.8187, 0.7536, 0.7152], ["O", 0.0209, 0.934, 0.689], ["Dy", 0.8447, 0.8757, 0.9295], ["Hf", 0.9638, 0.9766, 0.7288], ["Hf", 0.8099, 0.8191, 0.6702], ["O", 0.322, 0.0769, 0.8326], ["Hf", 0.4437, 0.978, 0.8263], ["O", 0.3498, 0.8403, 0.9121], ["Hf", 0.844, 0.3508, 0.6714], ["Hf", 0.6497, 0.5532, 0.7126], ["O", 0.4987, 0.4688, 0.6385], ["Hf", 0.3771, 0.1743, 0.8765], ["Hf", 0.5143, 0.2591, 0.6725]]}, "structure_after_r2scan": {"lattice_angstrom": [[9.228, 5.328, 0.0], [-9.228, 5.328, 0.0], [0.0, 0.0, 45.4]], "sites_fractional": [["Si", 0.999, 0.4991, 0.6056], ["Si", 0.1676, 0.8319, 0.6031], ["Si", 0.0017, 0.0012, 0.6026], ["Si", 0.1734, 0.3377, 0.606], ["Si", 0.3401, 0.6661, 0.6046], ["Si", 0.3381, 0.1696, 0.6016], ["Si", 0.5023, 0.495, 0.6032], ["Si", 0.6695, 0.8367, 0.6026], ["Si", 0.4982, 0.0008, 0.6019], ["Si", 0.668, 0.3318, 0.6026], ["Si", 0.8345, 0.6705, 0.6048], ["Si", 0.8326, 0.1685, 0.6053], ["C", 0.1692, 0.6646, 0.5916], ["C", 0.3324, 0.9998, 0.5888], ["C", 0.1694, 0.1695, 0.5903], ["C", 0.3369, 0.5, 0.5897], ["C", 0.5016, 0.8346, 0.5897], ["C", 0.5037, 0.3326, 0.5884], ["C", 0.667, 0.6674, 0.5905], ["C", 0.8358, 0.0036, 0.59], ["C", 0.6681, 0.1662, 0.5892], ["C", 0.8346, 0.5025, 0.5908], ["C", 0.0011, 0.8332, 0.5895], ["C", 0.0022, 0.3334, 0.5919], ["Si", 0.1669, 0.6656, 0.5489], ["Si", 0.3329, 0.9999, 0.5477], ["Si", 0.1671, 0.1676, 0.5484], ["Si", 0.3336, 0.4998, 0.5484], ["Si", 0.5001, 0.833, 0.5481], ["Si", 0.5006, 0.3331, 0.5475], ["Si", 0.6665, 0.6667, 0.5485], ["Si", 0.8338, 0.0012, 0.5483], ["Si", 0.6673, 0.1666, 0.548], ["Si", 0.8337, 0.5008, 0.5487], ["Si", 0.9999, 0.8328, 0.5482], ["Si", 0.0004, 0.3331, 0.5492], ["C", 0.1667, 0.5, 0.5344], ["C", 0.3333, 0.8333, 0.5344], ["C", 0.1667, 1.0, 0.5344], ["C", 0.3333, 0.3333, 0.5344], ["C", 0.5, 0.6667, 0.5344], ["C", 0.5, 0.1667, 0.5344], ["C", 0.6667, 0.5, 0.5344], ["C", 0.8333, 0.8333, 0.5344], ["C", 0.6667, 1.0, 0.5344], ["C", 0.8333, 0.3333, 0.5344], ["C", 0.0, 0.6667, 0.5344], ["C", 0.0, 0.1667, 0.5344], ["Si", 0.1667, 0.5, 0.4927], ["Si", 0.3333, 0.8333, 0.4927], ["Si", 0.1667, 1.0, 0.4927], ["Si", 0.3333, 0.3333, 0.4927], ["Si", 0.5, 0.6667, 0.4927], ["Si", 0.5, 0.1667, 0.4927], ["Si", 0.6667, 0.5, 0.4927], ["Si", 0.8333, 0.8333, 0.4927], ["Si", 0.6667, 1.0, 0.4927], ["Si", 0.8333, 0.3333, 0.4927], ["Si", 0.0, 0.6667, 0.4927], ["Si", 0.0, 0.1667, 0.4927], ["C", 0.1667, 0.6667, 0.4788], ["C", 0.3333, 0.0, 0.4788], ["C", 0.1667, 0.1667, 0.4788], ["C", 0.3333, 0.5, 0.4788], ["C", 0.5, 0.8333, 0.4788], ["C", 0.5, 0.3333, 0.4788], ["C", 0.6667, 0.6667, 0.4788], ["C", 0.8333, 0.0, 0.4788], ["C", 0.6667, 0.1667, 0.4788], ["C", 0.8333, 0.5, 0.4788], ["C", 0.0, 0.8333, 0.4788], ["C", 0.0, 0.3333, 0.4788], ["Si", 0.1667, 0.6667, 0.4372], ["Si", 0.3333, 0.0, 0.4372], ["Si", 0.1667, 0.1667, 0.4372], ["Si", 0.3333, 0.5, 0.4372], ["Si", 0.5, 0.8333, 0.4372], ["Si", 0.5, 0.3333, 0.4372], ["Si", 0.6667, 0.6667, 0.4372], ["Si", 0.8333, 0.0, 0.4372], ["Si", 0.6667, 0.1667, 0.4372], ["Si", 0.8333, 0.5, 0.4372], ["Si", 0.0, 0.8333, 0.4372], ["Si", 0.0, 0.3333, 0.4372], ["C", 1.0, 0.5, 0.4235], ["C", 0.1667, 0.8333, 0.4235], ["C", 0.0, 0.0, 0.4235], ["C", 0.1667, 0.3333, 0.4235], ["C", 0.3333, 0.6667, 0.4235], ["C", 0.3333, 0.1667, 0.4235], ["C", 0.5, 0.5, 0.4235], ["C", 0.6667, 0.8333, 0.4235], ["C", 0.5, 1.0, 0.4235], ["C", 0.6667, 0.3333, 0.4235], ["C", 0.8333, 0.6667, 0.4235], ["C", 0.8333, 0.1667, 0.4235], ["Si", 1.0, 0.5, 0.3818], ["Si", 0.1667, 0.8333, 0.3818], ["Si", 0.0, 0.0, 0.3818], ["Si", 0.1667, 0.3333, 0.3818], ["Si", 0.3333, 0.6667, 0.3818], ["Si", 0.3333, 0.1667, 0.3818], ["Si", 0.5, 0.5, 0.3818], ["Si", 0.6667, 0.8333, 0.3818], ["Si", 0.5, 1.0, 0.3818], ["Si", 0.6667, 0.3333, 0.3818], ["Si", 0.8333, 0.6667, 0.3818], ["Si", 0.8333, 0.1667, 0.3818], ["C", 0.1667, 0.6667, 0.3679], ["C", 0.3333, 0.0, 0.3679], ["C", 0.1667, 0.1667, 0.3679], ["C", 0.3333, 0.5, 0.3679], ["C", 0.5, 0.8333, 0.3679], ["C", 0.5, 0.3333, 0.3679], ["C", 0.6667, 0.6667, 0.3679], ["C", 0.8333, 0.0, 0.3679], ["C", 0.6667, 0.1667, 0.3679], ["C", 0.8333, 0.5, 0.3679], ["C", 0.0, 0.8333, 0.3679], ["C", 0.0, 0.3333, 0.3679], ["H", 0.1667, 0.6667, 0.3443], ["H", 0.3333, 0.0, 0.3443], ["H", 0.1667, 0.1667, 0.3443], ["H", 0.3333, 0.5, 0.3443], ["H", 0.5, 0.8333, 0.3443], ["H", 0.5, 0.3333, 0.3443], ["H", 0.6667, 0.6667, 0.3443], ["H", 0.8333, 0.0, 0.3443], ["H", 0.6667, 0.1667, 0.3443], ["H", 0.8333, 0.5, 0.3443], ["H", 0.0, 0.8333, 0.3443], ["H", 0.0, 0.3333, 0.3443], ["Si", 0.9983, 0.4989, 0.9999], ["Si", 0.1626, 0.8316, 0.0], ["Si", 0.998, 0.9992, 0.9988], ["Si", 0.1649, 0.3338, 0.9997], ["Si", 0.3314, 0.6652, 0.9998], ["Si", 0.3294, 0.1634, 0.0005], ["Si", 0.4974, 0.5006, 0.001], ["Si", 0.6638, 0.8329, 0.999], ["Si", 0.4962, 0.9983, 0.0002], ["Si", 0.6639, 0.3313, 0.0009], ["Si", 0.8328, 0.6674, 0.0002], ["Si", 0.8303, 0.1648, 0.0002], ["C", 0.165, 0.6655, 0.0133], ["C", 0.3305, 0.998, 0.0139], ["C", 0.1648, 0.1667, 0.0131], ["C", 0.3311, 0.5001, 0.0141], ["C", 0.4975, 0.8324, 0.0131], ["C", 0.4974, 0.332, 0.0139], ["C", 0.6657, 0.6675, 0.0134], ["C", 0.8308, 0.9985, 0.0133], ["C", 0.6632, 0.1646, 0.0141], ["C", 0.8317, 0.4989, 0.0135], ["C", 0.9984, 0.8331, 0.0139], ["C", 0.9976, 0.3322, 0.0135], ["Si", 0.1664, 0.6663, 0.0552], ["Si", 0.3328, 0.9995, 0.0555], ["Si", 0.1662, 0.1666, 0.0551], ["Si", 0.3327, 0.5, 0.0555], ["Si", 0.4996, 0.8331, 0.0552], ["Si", 0.4993, 0.3328, 0.0555], ["Si", 0.6668, 0.6673, 0.0552], ["Si", 0.8328, 0.9994, 0.055], ["Si", 0.6658, 0.166, 0.0556], ["Si", 0.8332, 0.4998, 0.0554], ["Si", 0.9997, 0.8334, 0.0553], ["Si", 0.9996, 0.3331, 0.0552], ["C", 0.1667, 0.5, 0.0692], ["C", 0.3333, 0.8333, 0.0692], ["C", 0.1667, 1.0, 0.0692], ["C", 0.3333, 0.3333, 0.0692], ["C", 0.5, 0.6667, 0.0692], ["C", 0.5, 0.1667, 0.0692], ["C", 0.6667, 0.5, 0.0692], ["C", 0.8333, 0.8333, 0.0692], ["C", 0.6667, 1.0, 0.0692], ["C", 0.8333, 0.3333, 0.0692], ["C", 0.0, 0.6667, 0.0692], ["C", 0.0, 0.1667, 0.0692], ["Si", 0.1667, 0.5, 0.1109], ["Si", 0.3333, 0.8333, 0.1109], ["Si", 0.1667, 1.0, 0.1109], ["Si", 0.3333, 0.3333, 0.1109], ["Si", 0.5, 0.6667, 0.1109], ["Si", 0.5, 0.1667, 0.1109], ["Si", 0.6667, 0.5, 0.1109], ["Si", 0.8333, 0.8333, 0.1109], ["Si", 0.6667, 1.0, 0.1109], ["Si", 0.8333, 0.3333, 0.1109], ["Si", 0.0, 0.6667, 0.1109], ["Si", 0.0, 0.1667, 0.1109], ["C", 0.1667, 0.6667, 0.1248], ["C", 0.3333, 0.0, 0.1248], ["C", 0.1667, 0.1667, 0.1248], ["C", 0.3333, 0.5, 0.1248], ["C", 0.5, 0.8333, 0.1248], ["C", 0.5, 0.3333, 0.1248], ["C", 0.6667, 0.6667, 0.1248], ["C", 0.8333, 0.0, 0.1248], ["C", 0.6667, 0.1667, 0.1248], ["C", 0.8333, 0.5, 0.1248], ["C", 0.0, 0.8333, 0.1248], ["C", 0.0, 0.3333, 0.1248], ["Si", 0.1667, 0.6667, 0.1664], ["Si", 0.3333, 0.0, 0.1664], ["Si", 0.1667, 0.1667, 0.1664], ["Si", 0.3333, 0.5, 0.1664], ["Si", 0.5, 0.8333, 0.1664], ["Si", 0.5, 0.3333, 0.1664], ["Si", 0.6667, 0.6667, 0.1664], ["Si", 0.8333, 0.0, 0.1664], ["Si", 0.6667, 0.1667, 0.1664], ["Si", 0.8333, 0.5, 0.1664], ["Si", 0.0, 0.8333, 0.1664], ["Si", 0.0, 0.3333, 0.1664], ["C", 1.0, 0.5, 0.1801], ["C", 0.1667, 0.8333, 0.1801], ["C", 0.0, 0.0, 0.1801], ["C", 0.1667, 0.3333, 0.1801], ["C", 0.3333, 0.6667, 0.1801], ["C", 0.3333, 0.1667, 0.1801], ["C", 0.5, 0.5, 0.1801], ["C", 0.6667, 0.8333, 0.1801], ["C", 0.5, 1.0, 0.1801], ["C", 0.6667, 0.3333, 0.1801], ["C", 0.8333, 0.6667, 0.1801], ["C", 0.8333, 0.1667, 0.1801], ["Si", 1.0, 0.5, 0.2218], ["Si", 0.1667, 0.8333, 0.2218], ["Si", 0.0, 0.0, 0.2218], ["Si", 0.1667, 0.3333, 0.2218], ["Si", 0.3333, 0.6667, 0.2218], ["Si", 0.3333, 0.1667, 0.2218], ["Si", 0.5, 0.5, 0.2218], ["Si", 0.6667, 0.8333, 0.2218], ["Si", 0.5, 1.0, 0.2218], ["Si", 0.6667, 0.3333, 0.2218], ["Si", 0.8333, 0.6667, 0.2218], ["Si", 0.8333, 0.1667, 0.2218], ["C", 0.1667, 0.6667, 0.2357], ["C", 0.3333, 0.0, 0.2357], ["C", 0.1667, 0.1667, 0.2357], ["C", 0.3333, 0.5, 0.2357], ["C", 0.5, 0.8333, 0.2357], ["C", 0.5, 0.3333, 0.2357], ["C", 0.6667, 0.6667, 0.2357], ["C", 0.8333, 0.0, 0.2357], ["C", 0.6667, 0.1667, 0.2357], ["C", 0.8333, 0.5, 0.2357], ["C", 0.0, 0.8333, 0.2357], ["C", 0.0, 0.3333, 0.2357], ["H", 0.1667, 0.6667, 0.2593], ["H", 0.3333, 0.0, 0.2593], ["H", 0.1667, 0.1667, 0.2593], ["H", 0.3333, 0.5, 0.2593], ["H", 0.5, 0.8333, 0.2593], ["H", 0.5, 0.3333, 0.2593], ["H", 0.6667, 0.6667, 0.2593], ["H", 0.8333, 0.0, 0.2593], ["H", 0.6667, 0.1667, 0.2593], ["H", 0.8333, 0.5, 0.2593], ["H", 0.0, 0.8333, 0.2593], ["H", 0.0, 0.3333, 0.2593], ["O", 0.8122, 0.1682, 0.6422], ["O", 0.4412, 0.369, 0.6984], ["O", 0.0458, 0.6032, 0.8012], ["O", 0.3645, 0.6626, 0.6405], ["O", 0.5456, 0.8712, 0.8496], ["O", 0.8828, 0.0006, 0.8872], ["Hf", 0.6336, 0.2779, 0.7708], ["Hf", 0.4915, 0.7717, 0.9289], ["O", 0.491, 0.9998, 0.638], ["Hf", 0.6222, 0.9817, 0.6653], ["O", 0.6478, 0.1598, 0.6889], ["O", 0.9952, 0.9953, 0.9636], ["Hf", 0.675, 0.1653, 0.9368], ["O", 0.9656, 0.3746, 0.7058], ["O", 0.3308, 0.6613, 0.9628], ["O", 0.1379, 0.0009, 0.7477], ["O", 0.8297, 0.2318, 0.8518], ["Hf", 0.8722, 0.5538, 0.9325], ["O", 0.2198, 0.9801, 0.8953], ["Hf", 0.8958, 0.6284, 0.8198], ["O", 0.5316, 0.6116, 0.7416], ["O", 0.7949, 0.9663, 0.8302], ["O", 0.8322, 0.0086, 0.755], ["Dy", 0.8826, 0.1481, 0.7936], ["O", 0.7768, 0.415, 0.8032], ["Hf", 0.9654, 0.4047, 0.878], ["O", 0.8822, 0.709, 0.9061], ["O", 0.6533, 0.8294, 0.9626], ["O", 0.6833, 0.8596, 0.6393], ["O", 0.1673, 0.836, 0.9639], ["Hf", 0.4218, 0.7104, 0.7327], ["O", 0.4909, 0.4949, 0.9651], ["O", 0.2987, 0.77, 0.8238], ["O", 0.2447, 0.6031, 0.7575], ["O", 0.3376, 0.582, 0.9085], ["O", 0.4647, 0.6443, 0.799], ["O", 0.4846, 0.1639, 0.9176], ["O", 0.6505, 0.4568, 0.7516], ["O", 0.323, 0.3247, 0.7673], ["O", 0.8192, 0.3331, 0.9126], ["Hf", 0.6672, 0.5857, 0.8834], ["Hf", 0.3716, 0.5132, 0.6653], ["O", 0.286, 0.528, 0.7052], ["O", 0.6589, 0.3253, 0.9642], ["O", 0.0598, 0.0955, 0.8076], ["Hf", 0.3072, 0.9707, 0.9348], ["O", 0.5639, 0.3678, 0.8637], ["Dy", 0.1925, 0.7536, 0.872], ["O", 0.1667, 0.3502, 0.9638], ["O", 0.0957, 0.3479, 0.8997], ["O", 0.789, 0.9861, 0.6952], ["O", 0.1997, 0.3565, 0.6418], ["O", 0.9796, 0.4853, 0.6414], ["Hf", 0.2079, 0.5646, 0.8022], ["Hf", 0.2688, 0.2318, 0.811], ["O", 0.6213, 0.1322, 0.8055], ["O", 0.8327, 0.6917, 0.6407], ["Hf", 0.6753, 0.3043, 0.8388], ["Hf", 0.5298, 0.5104, 0.78], ["O", 0.3742, 0.3401, 0.903], ["Hf", 0.7256, 0.0267, 0.8695], ["O", 0.4927, 0.9995, 0.963], ["O", 0.504, 0.8688, 0.7005], ["O", 0.0585, 0.355, 0.7776], ["O", 0.7839, 0.7276, 0.8518], ["O", 0.1532, 0.5276, 0.8552], ["O", 0.5056, 0.3292, 0.8045], ["Dy", 0.0001, 0.9681, 0.8507], ["O", 0.8501, 0.4959, 0.857], ["Hf", 0.1149, 0.3921, 0.7334], ["O", 0.5943, 0.6579, 0.6815], ["Hf", 0.1777, 0.999, 0.6608], ["O", 0.3356, 0.1576, 0.9638], ["O", 0.3459, 0.171, 0.6385], ["O", 0.7223, 0.6534, 0.7999], ["O", 0.5349, 0.89, 0.7571], ["O", 0.1703, 0.8403, 0.6392], ["O", 0.6625, 0.3187, 0.6386], ["Hf", 0.2851, 0.4323, 0.8708], ["O", 0.003, 0.5047, 0.9631], ["O", 0.538, 0.1032, 0.8623], ["O", 0.3318, 0.0932, 0.6927], ["O", 0.1101, 0.205, 0.7221], ["O", 0.716, 0.4319, 0.6892], ["Hf", 0.1627, 0.4882, 0.9357], ["O", 0.0045, 0.9984, 0.6388], ["Hf", 0.4776, 0.342, 0.9392], ["Hf", 0.6799, 0.0305, 0.7304], ["O", 0.0514, 0.7945, 0.8439], ["O", 0.6658, 0.4666, 0.9185], ["O", 0.8156, 0.1645, 0.9644], ["O", 0.6456, 0.9918, 0.9124], ["O", 0.4514, 0.1492, 0.7507], ["Hf", 0.3024, 0.183, 0.7328], ["O", 0.2594, 0.4092, 0.8236], ["O", 0.6277, 0.7206, 0.9084], ["O", 0.4976, 0.5816, 0.8585], ["O", 0.7612, 0.2121, 0.7535], ["O", 0.2271, 0.2151, 0.8582], ["Hf", 0.6237, 0.7446, 0.8289], ["O", 0.0568, 0.5837, 0.9074], ["O", 0.8386, 0.6675, 0.9641], ["O", 0.8184, 0.7533, 0.7156], ["O", 0.0206, 0.9302, 0.6891], ["Dy", 0.8461, 0.8721, 0.9299], ["Hf", 0.9647, 0.976, 0.7284], ["Hf", 0.8103, 0.8183, 0.6698], ["O", 0.3258, 0.0743, 0.832], ["Hf", 0.4465, 0.9744, 0.8256], ["O", 0.3511, 0.8366, 0.9124], ["Hf", 0.8433, 0.3508, 0.6711], ["Hf", 0.6498, 0.5534, 0.7126], ["O", 0.4976, 0.4678, 0.6388], ["Hf", 0.3817, 0.1713, 0.8761], ["Hf", 0.5141, 0.2611, 0.6721]]}, "definitions": "The barrier for holes is the channel's valence edge less the insulator's, and that for electrons is the insulator's conduction edge less the channel's. By our own rule, the glass's valence edge passes over one filled level for every 20 anions, which in oxides usually puts it 0.2 to 0.7 eV under the highest, and with nitrogen can put it further. Its conduction edge passes over up to as many empty levels that are spread over fewer than ten atoms.", "run_times": ["r²SCAN and HSE06 on the channel's crystal in our DFT code (8 atoms): 8 s on 16 vCPUs (Intel Xeon).", "melt, quench and vibrations of the glass with PET-MAD, 6 runs (103 atoms): 875 to 1,876 s each on 4 vCPUs (AMD EPYC, Intel Xeon).", "r²SCAN relaxation of the glass in our DFT code, 6 runs (103 atoms): 170 to 494 s each on 16 vCPUs (AMD EPYC, Intel Xeon).", "levels of the glass in our DFT code, once with HSE06 and twice with dielectric-dependent PBE0, 6 runs (103 atoms): 437 to 1,045 s each on 16 vCPUs (AMD EPYC, Intel Xeon).", "melt and quench of the insulator on the channel with PET-MAD, 10 runs (283 atoms): 906 to 2,776 s each on 16 vCPUs (AMD EPYC, Intel Xeon).", "r²SCAN relaxation of the stack in our DFT code, 10 runs (379 atoms): 238 to 1,894 s each on 16 vCPUs (AMD EPYC, Intel Xeon)."]}